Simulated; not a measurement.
{"formula": "Cs2(C6HO4Cl2)2(C6H2O4Cl2)·6H2O", "space_group": "P-1", "property": "electric field gradients and quadrupole couplings", "method": {"name": "r²SCAN+rVV10", "program": "dft", "known_error": "In our tests on 74 crystals, 83 quadrupole couplings of various elements lay typically 10% from the measured ones, and within 25% four times in five, though small ones can be far off."}, "notes": ["The gradients are for atoms at rest. Vzz is the tensor's principal value of largest size. A coupling is the size of eQVzz/h, for the isotope's tabulated quadrupole moment Q (Stone, IAEA, INDC(NDS)-0833, 2021). A site's number counts its element's sites in the structure's order.", "Our tests had no ²H. Where water or a CH₃, NH₃ or NH₄ group turns, a measured coupling is an average, and can be far smaller.", "The remaining notes are on the crystal's structure and ground state.", "The gap in r²SCAN+rVV10 is typically 20 to 30% too narrow, by our tests."], "caution": "Some of these results are doubtful; see the notes after them.", "structure": {"cell": {"a": 9.255, "b": 9.235, "c": 9.508, "alpha": 93.36, "beta": 97.75, "gamma": 118.62}, "sites": [["Cs", "2i", 0.1714, 0.2627, 0.0512], ["H", "2i", 0.0087, 0.6635, 0.4561], ["H", "2i", 0.0449, 0.9454, 0.6909], ["H", "2i", 0.0872, 0.2168, 0.4182], ["H", "2i", 0.1582, 0.4851, 0.5151], ["H", "2i", 0.1471, 0.0396, 0.4056], ["H", "2i", 0.2337, 0.4019, 0.7056], ["H", "2i", 0.3691, 0.5559, 0.817], ["H", "2i", 0.4326, 0.3664, 0.7957], ["C", "2i", 0.3194, 0.7922, 0.1636], ["C", "2i", 0.3221, 0.9451, 0.1402], ["C", "2i", 0.3356, 0.9847, 0.4688], ["C", "2i", 0.3576, 0.8365, 0.4936], ["C", "2i", 0.3625, 0.9143, 0.8147], ["C", "2i", 0.3676, 0.0679, 0.8008], ["C", "2i", 0.4624, 0.7793, 0.1832], ["C", "2i", 0.475, 0.1387, 0.476], ["C", "2i", 0.4934, 0.1016, 0.1496], ["O", "2i", 0.0756, 0.1268, 0.3479], ["O", "2i", 0.1088, 0.3723, 0.5405], ["O", "2i", 0.1807, 0.9489, 0.4432], ["O", "2i", 0.1953, 0.9576, 0.1131], ["O", "2i", 0.2304, 0.6996, 0.485], ["O", "2i", 0.2439, 0.0895, 0.7766], ["O", "2i", 0.3134, 0.4339, 0.7967], ["O", "2i", 0.4552, 0.6363, 0.1917], ["O", "2i", 0.4926, 0.2318, 0.1247], ["Cl", "2i", 0.1266, 0.6189, 0.1532], ["Cl", "2i", 0.1701, 0.7366, 0.7952], ["Cl", "2i", 0.4564, 0.3124, 0.4527]], "relaxed_in": "r²SCAN+rVV10", "starting_structure": "a measured one from the Crystallography Open Database"}, "values": {"sites": {"Cs": {"Vzz_1e21_V_per_m2": -5.47, "asymmetry": 0.87, "isotope": "133Cs", "quadrupole_coupling_size_MHz": 0.453, "highest_NQR_line_MHz": 0.089}, "H1": {"Vzz_1e21_V_per_m2": 3.54, "asymmetry": 0.1, "isotope": "2H", "quadrupole_coupling_size_MHz": 0.245, "highest_NQR_line_MHz": 0.19}, "H2": {"Vzz_1e21_V_per_m2": 3.17, "asymmetry": 0.12, "isotope": "2H", "quadrupole_coupling_size_MHz": 0.219, "highest_NQR_line_MHz": 0.171}, "H3": {"Vzz_1e21_V_per_m2": 3.05, "asymmetry": 0.12, "isotope": "2H", "quadrupole_coupling_size_MHz": 0.21, "highest_NQR_line_MHz": 0.164}, "H4": {"Vzz_1e21_V_per_m2": 3.58, "asymmetry": 0.11, "isotope": "2H", "quadrupole_coupling_size_MHz": 0.247, "highest_NQR_line_MHz": 0.192}, "H5": {"Vzz_1e21_V_per_m2": 0.96, "asymmetry": 0.2, "isotope": "2H", "quadrupole_coupling_size_MHz": 0.066, "highest_NQR_line_MHz": 0.053}, "H6": {"Vzz_1e21_V_per_m2": 3.22, "asymmetry": 0.12, "isotope": "2H", "quadrupole_coupling_size_MHz": 0.222, "highest_NQR_line_MHz": 0.174}, "H7": {"Vzz_1e21_V_per_m2": 3.36, "asymmetry": 0.12, "isotope": "2H", "quadrupole_coupling_size_MHz": 0.232, "highest_NQR_line_MHz": 0.181}, "H8": {"Vzz_1e21_V_per_m2": 1.67, "asymmetry": 0.08, "isotope": "2H", "quadrupole_coupling_size_MHz": 0.115, "highest_NQR_line_MHz": 0.089}, "C1": {"Vzz_1e21_V_per_m2": 3.6, "asymmetry": 0.23}, "C2": {"Vzz_1e21_V_per_m2": 3.9, "asymmetry": 0.16}, "C3": {"Vzz_1e21_V_per_m2": -2.62, "asymmetry": 0.82}, "C4": {"Vzz_1e21_V_per_m2": 3.55, "asymmetry": 0.28}, "C5": {"Vzz_1e21_V_per_m2": 3.89, "asymmetry": 0.06}, "C6": {"Vzz_1e21_V_per_m2": 3.11, "asymmetry": 0.41}, "C7": {"Vzz_1e21_V_per_m2": -3.24, "asymmetry": 0.71}, "C8": {"Vzz_1e21_V_per_m2": 3.37, "asymmetry": 0.23}, "C9": {"Vzz_1e21_V_per_m2": 3.47, "asymmetry": 0.33}, "O1": {"Vzz_1e21_V_per_m2": -12.0, "asymmetry": 0.76, "isotope": "17O", "quadrupole_coupling_size_MHz": 7.43, "highest_NQR_line_MHz": 2.04}, "O2": {"Vzz_1e21_V_per_m2": -12.5, "asymmetry": 0.9, "isotope": "17O", "quadrupole_coupling_size_MHz": 7.72, "highest_NQR_line_MHz": 2.08}, "O3": {"Vzz_1e21_V_per_m2": 13.1, "asymmetry": 0.32, "isotope": "17O", "quadrupole_coupling_size_MHz": 8.13, "highest_NQR_line_MHz": 2.39}, "O4": {"Vzz_1e21_V_per_m2": -17.1, "asymmetry": 0.09, "isotope": "17O", "quadrupole_coupling_size_MHz": 10.6, "highest_NQR_line_MHz": 3.18}, "O5": {"Vzz_1e21_V_per_m2": -15.8, "asymmetry": 0.11, "isotope": "17O", "quadrupole_coupling_size_MHz": 9.79, "highest_NQR_line_MHz": 2.93}, "O6": {"Vzz_1e21_V_per_m2": -15.1, "asymmetry": 0.27, "isotope": "17O", "quadrupole_coupling_size_MHz": 9.32, "highest_NQR_line_MHz": 2.75}, "O7": {"Vzz_1e21_V_per_m2": -12.5, "asymmetry": 0.78, "isotope": "17O", "quadrupole_coupling_size_MHz": 7.76, "highest_NQR_line_MHz": 2.13}, "O8": {"Vzz_1e21_V_per_m2": 13.1, "asymmetry": 0.05, "isotope": "17O", "quadrupole_coupling_size_MHz": 8.11, "highest_NQR_line_MHz": 2.43}, "O9": {"Vzz_1e21_V_per_m2": -15.6, "asymmetry": 0.19, "isotope": "17O", "quadrupole_coupling_size_MHz": 9.66, "highest_NQR_line_MHz": 2.88}, "Cl1": {"Vzz_1e21_V_per_m2": 35.6, "asymmetry": 0.11, "Vzz_axis": "towards a neighbouring C", "isotope": "35Cl", "quadrupole_coupling_size_MHz": 70.3, "highest_NQR_line_MHz": 35.2}, "Cl2": {"Vzz_1e21_V_per_m2": 35.2, "asymmetry": 0.12, "Vzz_axis": "towards a neighbouring C", "isotope": "35Cl", "quadrupole_coupling_size_MHz": 69.6, "highest_NQR_line_MHz": 34.9}, "Cl3": {"Vzz_1e21_V_per_m2": 36.3, "asymmetry": 0.15, "Vzz_axis": "towards a neighbouring C", "isotope": "35Cl", "quadrupole_coupling_size_MHz": 71.6, "highest_NQR_line_MHz": 35.9}}}, "ground_state": {"method": "r²SCAN+rVV10", "program": "dft", "energy_above_hull_meV_per_atom": 219, "magnetic_order": "none"}, "notes_on_the_results": {"notes": ["By Löwdin's projections, Cl1's p orbital along the axis of Vzz holds 1.26 electrons, and the two across it 1.91 each on average; Cl2's p orbital along the axis of Vzz holds 1.27 electrons, and the two across it 1.92 each on average; Cl3's p orbital along the axis of Vzz holds 1.25 electrons, and the two across it 1.92 each on average. These counts move charge from anions to cations, so they compare only between sites with like neighbours, and to about 0.03 electron. In our tests such counts followed large changes of a gradient, but not always those of about 10%.", "Where the asymmetry is near 1, Vzz's sign and axis say little.", "The remaining notes are on the crystal's structure and ground state.", "Its volume ends 7% smaller than in the measured structure from which it began.", "The crystal's strongest bonds, judged by their lengths, formed layers before its relaxation, and now form a three-dimensional network."]}, "run_times": {"this_property": ["r²SCAN+rVV10 single point with electric field gradients (60 atoms, 60 k-points): 33 s on 16 vCPUs (AMD EPYC).", "r²SCAN+rVV10 single point (60 atoms, 60 k-points): 46 s on 16 vCPUs (AMD EPYC).", "Together these used 21 vCPU-minutes."]}}